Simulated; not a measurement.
{"formula": "CaIr3Si2", "space_group": "Imma", "property": "plasma frequency and Fermi velocity", "method": {"name": "r²SCAN", "program": "The DFT code and BoltzTraP2 26.3.1", "known_error": "In our tests on 28 metals, its plasma frequencies missed the measured ones by 13% in the median and were mostly too high, most of all in the magnets Fe and FeSn, at 1.7 and 2.6 times the measured."}, "notes": ["BoltzTraP2 interpolated the bands from 10096 irreducible k-points. The sums over the Fermi surface are at 300 K, without spin–orbit coupling. The plasma frequency is Drude's, unscreened. All electrons are taken to have one mean free path λ, which isn't calculated. Correlations that make electrons heavier are left out."], "structure": {"cell": {"a": 7.082, "b": 9.726, "c": 5.598}, "sites": [["Ca", "4e", 0, 0.25, 0.7225], ["Ir", "4c", 0.25, 0.25, 0.25], ["Ir", "8f", 0.2833, 0, 0], ["Si", "8h", 0, 0.0784, 0.1973]], "relaxed_in": "r²SCAN", "starting_structure": "a calculated one, made by putting other elements into a structure from the Materials Project or the Crystallography Open Database and relaxing it with the learned potential PET-OMat"}, "values": {"plasma_frequency_eV": 4.43, "rms_fermi_velocity_1e5_m_per_s": 6.33, "resistivity_times_mean_free_path_1e-16_ohm_m2": 17.5, "lowest_plasma_frequency_eV": 2.38, "highest_plasma_frequency_eV": 6.82, "resistivity_times_mean_free_path_along_best_axis_1e-16_ohm_m2": 8.11, "resistivity_times_mean_free_path_along_worst_axis_1e-16_ohm_m2": 44.1}, "ground_state": {"method": "r²SCAN", "program": "dft", "energy_above_hull_meV_per_atom": 27, "magnetic_order": "none"}, "notes_on_the_results": {"notes": ["The plasma frequency is 6.82 eV along a, 2.59 along b and 2.38 along c, with a root mean square of 4.43. On their own k-mesh, these sums have 0.30 states per eV and atom at the Fermi level.", "The resistivity times λ is 8.11 × 10⁻¹⁶ Ω m² along a, 39.3 along b and 44.1 along c, with a harmonic mean of 17.5."]}, "run_times": {"this_property": ["r²SCAN single point with band energies, 20 runs (12 atoms, 240 k-points): from 12 s (bands at 89 k-points) to 53 s (bands at 1,262 k-points) on 16 vCPUs, summing to 11 min.", "BoltzTraP2, band interpolation and Boltzmann transport, 4 runs (12 atoms, 5 bands): from 7 s (89 irreducible k-points) to 16 s (1,269 irreducible k-points) on 4 vCPUs (AMD EPYC), summing to 39 s.", "BoltzTraP2, band interpolation and Boltzmann transport, 2 runs (12 atoms, 5 bands): 45 s (3,564 irreducible k-points) and 6.1 min (10,096 irreducible k-points) on 32 vCPUs.", "Together these used 6.5 vCPU-hours."]}}